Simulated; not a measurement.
{"formula": "NaH", "space_group": "Fm-3m", "property": "relaxed structure and ground state", "method": {"name": "AM05", "program": "VASP 6.6.1", "in_general": "The crystal is relaxed with density functional theory in VASP, a plane-wave PAW code, using AM05, a GGA functional, with spin. DFT starts from a learned potential's guess (PET-MAD or PET-OMat) where that lies near the starting structure, and from the starting structure too where the guess goes far. A few collinear magnetic orders are tried wherever a moment survives, and the relaxation keeps the starting symmetry unless such an order lowers it. All this is at 0 K, for perfectly ordered crystals, without zero-point energy, spin–orbit coupling, a Hubbard U or long-range dispersion forces. VASP gives the energies, forces and stresses, and our own optimiser moves the atoms and the cell, with the stress corrected for the finite cutoff.", "caveats": ["H₂ and N₂ may have been run in smaller boxes in this functional, which moves their energies by about 4 and 3 meV per atom."]}, "structure": {"cell": {"a": 4.842}, "sites": [["Na", "4a", 0, 0, 0], ["H", "4b", 0.5, 0.5, 0.5]], "relaxed_in": "AM05", "starting_structure": "a measured one from the Crystallography Open Database", "before_relaxation": {"space_group": "Fm-3m", "cell": {"a": 4.88}, "sites": [["Na", "4a", 0, 0, 0], ["H", "4b", 0.5, 0.5, 0.5]]}}, "values": {"volume_Å3_per_atom": 14.19, "density_g_per_cm3": 1.4, "formation_energy_eV_per_atom": -0.157, "band_gap_eV": 3.62, "least_direct_gap_eV": 4.51, "magnetic_order": "none"}, "measured": ["Measured at an unlisted temperature: a = 4.880 Å (Wyckoff, Crystal Structures, volume 1, 1963; COD 9008680). The relaxed volume is 2.3% smaller."], "notes_on_the_results": {"notes": ["Relaxed NaH: space group Fm-3m, 2 atoms in the primitive cell, 14.19 Å³ per atom, 1.40 g/cm³", "Neighbours: Na has 6 H at 2.42 Å [NaH₆ octahedron]. H has 6 Na at 2.42 Å. The shortest Na–Na distance is 3.42 Å.", "Formation energy: −0.157 eV per atom, from bcc Na (space group Im-3m) and H₂ molecules.", "Magnetism: no moments survive from a start with parallel spins.", "Band gap (AM05): 3.62 eV, indirect, from W to L. The least direct gap is 4.51 eV, at L."]}, "run_times": {"this_calculation": ["VASP, AM05 single point (2 atoms, 6×6×6 k-mesh, spin-polarised, light settings): 5 s on 16 vCPUs (Intel Xeon).", "The learned potential PET-OMat, finite-difference Hessian to precondition DFT's relaxation, 3 runs (2 atoms): 9 s each on 4 vCPUs (AMD EPYC), summing to 27 s.", "VASP, AM05 relaxation, 3 runs (2 atoms, 3 steps): from 9 s (6×6×6 k-mesh) to 13 s (9×9×9 k-mesh) on 16 vCPUs, summing to 35 s.", "VASP, AM05 single point with band energies (2 atoms, 7×7×7 k-mesh, bands at 80 k-points): 11 s on 16 vCPUs (Intel Xeon).", "Together these used 15 vCPU-minutes."]}}